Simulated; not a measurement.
{"step": "AlH(CH3)2* + TaF5* → AlH(CH3)2F* + TaF4*", "face": "Al₃Ta(110)", "about": "Part of a network of reactions for the thermal atomic layer deposition of Al3Ta on itself. The slab was cut from the crystal at rev-vdW-DF2's lattice (a = 3.846, c = 8.550 Å), and is 8.1 Å thick, with its lowest 57% of atoms held and Al outermost. In rev-vdW-DF2 it had the lowest surface energy of 23 endings of 9 low-index faces that aren't polar, each in its smallest cell, at chemical potentials midway between those of the film's equilibria with its two neighbouring solids. In rev-vdW-DF2's tests of this slab with Cl, CO and an adatom, a finer k-mesh than the energies' moved an energy of adsorption by up to 0.01 eV (0.7%), a wider cell (where the site was the same) by 0.01 eV (0.6%), and more held layers by 0.04 eV (2.3%), where the percentages are of those energies' mean size.", "method": "Plane-wave PAW DFT in our DFT code. rev-vdW-DF2 made the structures and vibrations, from starts that learned potentials proposed, and r²SCAN+rVV10, optB88-vdW and RPBE are single points on those structures. optB88-vdW is close kin to rev-vdW-DF2, so their agreement shows little, and RPBE has no dispersion, so it binds large fragments too weakly. A star marks what is adsorbed. Each fragment is alone in its cell on a clean face, where a film that grows is crowded and rough. Energies are electronic, with no zero-point energy unless they say so. The slab is Al66Ta18, with its lowest 48 atoms held, in a cell of 1.40 nm² by 25 Å, with a dipole correction. Its k-mesh is 2×2 shifted for structures and 3×3 for energies, which are extrapolated from a Gaussian smearing of 0.2 eV. Each energy had a search for lower electronic states. rev-vdW-DF2's also tested for a magnet, and the other methods have spin only where it found one. Wavenumbers are with the slab held still, so by the reduced mass the stretch of a bond to one of its atoms is too low, by up to about half where that atom is much the lighter. Reactants and products are each at their lowest found, and apart, from runs that aren't among those timed here. For a metal complex that any cycle doses, a whole silane, H2, O2, O3 and N2O, that is only among the forms in which it lands from the gas. Atoms count as bonded within 1.22 times the sum of their covalent radii plus 0.1 Å, and hollows of different stacking aren't told apart.", "search": "The learned potential PET-MAD began 18 scans and 40 guesses with the bonds half made, and refined the lowest, which it also tried at 24 other places. Another learned potential climbed from 32 copies of the lowest tops. DFT tried 2 of the lowest paths, and a lower one may exist. Moves between sites and conformers are taken to be faster than the step. One calculator jumped between all these structures, which is the likely cause of any warning on its trajectory's energy.", "known_errors": ["Against 15 barriers of small molecules on Ru, Rh, Ir and NiAl, derived from measurements (three are those of functionals that match molecular beams, one of them RPBE), the mean absolute error was 0.41 eV (46% of the mean size) in rev-vdW-DF2, 0.50 (55%) in r²SCAN+rVV10, 0.35 (39%) in optB88-vdW and 0.16 (18%) in RPBE. On average rev-vdW-DF2 put the 7 from the gas 0.56 eV (77%) too low, the 5 splittings on the surface 0.29 eV (31%) too low and the 3 recombinations 0.28 eV (22%) too high. In rev-vdW-DF2, 29 differences between them of over 0.2 eV (0.87 on average) were 58% off, and 86% had the right sign. So rev-vdW-DF2 missed our pass mark (0.2 eV and 25%, with differences under 50% off and 85% right in sign). RPBE met it. Trends between faces are barely tested. No measured case had a halogen, a precursor or a large ligand, or was on Mo or a silicide.", "In all 26 whole reactions that were checked against tabulated enthalpies (of metal halides, carbonyls and RuO₄), all four methods put the way from the gaseous precursor to the film too far uphill, by a mean 1.6 to 1.9 eV a molecule (47% to 57% of the mean size). Their spread doesn't show this error, and how it's shared among the steps is unknown.", "A random 162 steps were searched again on PET-MAD alone, about three times as hard and from another seed. In rev-vdW-DF2 its top was over 0.1 eV lower (about 14% of a typical barrier) in 24, and that much higher in 11. Only 10 of the lower ones were converged saddles that lead to the products, and those were at most 0.5 eV lower.", "As a test of the program alone, VASP made r²SCAN+rVV10 single points on the same structures for 1099 steps of smaller fragments without spin. Its barriers differed from our DFT code's by a mean 0.004 eV (0.6% of their mean size), and by at most 0.03."], "outcome": "The top is a saddle that was converged on DFT's forces, with a negative curvature along its mode. DFT relaxations from its two sides gave the structures before and after it. Those could stop at 0.05 eV/Å, so either may be a shelf and no true minimum.", "top_above_the_reactants_eV": {"rev-vdW-DF2": 0.65, "r²SCAN+rVV10": 0.8, "optB88-vdW": 0.56, "RPBE": 0.68, "range": "0.24 eV, 36% of their mean size (0.24 eV without RPBE)"}, "reaction_energy_eV": {"rev-vdW-DF2": -0.34, "r²SCAN+rVV10": -0.14, "optB88-vdW": -0.47, "RPBE": -0.66, "range": "0.52 eV, 129% of their mean size (0.33 eV without RPBE)", "signs": "agree"}, "rates": {"about": "By transition-state theory, at kT/h over the highest in free energy of the top and the two sides, with no tunnelling, diffusion or count of equivalent paths. Where two fragments meet, a constant is per site, and is to be multiplied by both coverages. The adsorbate's atoms vibrate harmonically on a rigid slab, with imaginary modes and those under 50 cm⁻¹ raised to that, which understates the entropy of what is loosely bound.", "°C": [200, 300, 400], "forward": {"rev-vdW-DF2_zero_point_change_to_the_top_eV": -0.02, "rev-vdW-DF2_prefactor_over_the_top_at_300_°C_per_s": "3.8e+13", "log10_rate_constant_per_s": {"rev-vdW-DF2": [6.8, 8.0, 8.9], "r²SCAN+rVV10": [5.2, 6.7, 7.7], "optB88-vdW": [7.8, 8.8, 9.6], "RPBE": [6.5, 7.7, 8.6], "range": [2.6, 2.1, 1.9], "range_without_RPBE": [2.6, 2.1, 1.9]}}, "backward": {"rev-vdW-DF2_zero_point_change_to_the_top_eV": 0.01, "rev-vdW-DF2_prefactor_over_the_top_at_300_°C_per_s": "6.2e+11", "log10_rate_constant_per_s": {"rev-vdW-DF2": [1.1, 2.9, 4.2], "r²SCAN+rVV10": [1.7, 3.4, 4.6], "optB88-vdW": [0.8, 2.7, 4.0], "RPBE": [-2.6, -0.1, 1.6], "range": [4.3, 3.5, 3.0], "range_without_RPBE": [0.9, 0.7, 0.6]}}}, "in_rev-vdW-DF2": {"apart": {"AlH(CH3)2*": "Al to 2 Al and 1 Ta; C to 1 Al; H to 1 Al", "TaF5*": "Ta to 4 Al and 1 Ta; F to 1 Al (×4)", "AlH(CH3)2F*": "F to 1 Al; H to 1 Al", "TaF4*": "Ta to 4 Al and 1 Ta; F to 1 Al (×4)"}, "along_the_path": {"before": {"eV_against_the_top_on_the_structures_mesh": -0.61, "parting_Ta11–F13_Å": 2.19, "forming_Al1–F13_Å": 3.4, "bonded": "Al to 2 Al and 1 Ta; C to 1 Al; H to 1 Al; Ta to 4 Al and 1 Ta; F to 1 Al (×4)"}, "top": {"eV_against_the_top_on_the_structures_mesh": 0.0, "parting_Ta11–F13_Å": 2.49, "forming_Al1–F13_Å": 2.34, "bonded": "Al to 1 Al; H to 1 Al; Ta to 4 Al and 1 Ta; F to 1 Al (×4)"}, "after": {"eV_against_the_top_on_the_structures_mesh": -0.62, "parting_Ta11–F13_Å": 3.47, "forming_Al1–F13_Å": 1.83, "bonded": "H to 1 Al; Ta to 4 Al and 1 Ta; F to 1 Al (×4)"}}, "at_the_top": {"bonds_to_the_slab_Å": {"Al1–Al(s)": [2.81], "H10–Al(s)": [1.71], "Ta11–Ta(s)": [2.7], "Ta11–Al(s)": [2.97, 3.03, 3.03, 3.05], "F12–Al(s)": [1.82], "F13–Al(s)": [1.8], "F15–Al(s)": [1.95], "F16–Al(s)": [1.99]}, "own_bonds_Å": {"Al1–C2": 1.97, "Al1–C6": 1.97, "Al1–H10": 1.78, "Ta11–F12": 2.15, "Al1–F13": 2.34, "Ta11–F13": 2.49, "Ta11–F14": 1.9, "Ta11–F15": 2.04, "Ta11–F16": 2.03}, "bader_charge_e": -2.58, "bader_charges_e": {"Al1": 2.13, "C2": -0.71, "C6": -0.7, "Ta11": 1.69, "F12": -0.85, "F13": -0.93, "F14": -0.66, "F15": -0.82, "F16": -0.81}, "work_function_eV": {"clean": 4.01, "with_it": 4.3}, "d_band_centre_of_the_bonded_atoms_when_clean_eV": 0.47, "largest_move_of_a_slab_atom_Å": 0.16, "wavenumbers_cm-1": "141i 54 65 77 86 92 95 102 103 119 132 143 158 164 183 197 204 253 265 288 327 365 414 430 433 457 539 560 592 595 670 673 687 696 1066 1170 1176 1389 1392 1400 1405 1467 2919 2921 2991 2992 2995 3005", "structure_Å": "Al1 0.00 0.00 2.22; C2 -1.70 -0.39 3.13; H3 -1.90 -1.47 3.16; H4 -2.56 0.10 2.65; H5 -1.64 -0.03 4.17; C6 1.80 -0.05 3.02; H7 1.83 -0.84 3.79; H8 2.03 0.91 3.50; H9 2.61 -0.27 2.31; H10 -0.10 1.74 1.84; Ta11 1.22 -4.60 1.54; F12 0.41 -6.58 1.79; F13 0.41 -2.25 1.72; F14 -0.52 -4.42 2.28; F15 2.75 -5.91 1.86; F16 2.69 -3.25 1.90; Al(s) -0.01 1.90 0.14; Ta(s) 1.33 -4.57 -1.16; Al(s) 2.84 -6.70 0.07; Al(s) -0.08 -2.35 -0.01; Al(s) -0.07 -6.82 0.05; Al(s) 2.83 -2.46 0.08"}}, "run_times": ["a search for a fragment's poses with the learned potential PET-MAD (94 atoms): 1,021 s on 16 vCPUs (Intel Xeon).", "a search for a step's saddles with the learned potential PET-MAD (100 atoms): 1,892 s on 16 vCPUs (AMD EPYC).", "rev-vdW-DF2 search for a saddle and its ends in our DFT code, with the learned potential PET-MAD choosing the steps, 2 runs (100 atoms): 591 to 623 s each on 16 vCPUs (AMD EPYC).", "rev-vdW-DF2 relaxation of a slab in our DFT code (84 atoms): 35 s on 16 vCPUs (AMD EPYC).", "rev-vdW-DF2 single point on a slab in our DFT code, with a search for lower electronic states, 3 runs (84 to 100 atoms): 18 to 240 s each on 16 vCPUs (AMD EPYC).", "r²SCAN+rVV10 single point on a slab in our DFT code, with a search for lower electronic states, 2 runs (84 to 100 atoms): 126 to 163 s each on 16 vCPUs (AMD EPYC).", "optB88-vdW single point on a slab in our DFT code, with a search for lower electronic states, 2 runs (84 to 100 atoms): 29 to 54 s each on 16 vCPUs (AMD EPYC).", "RPBE single point on a slab in our DFT code, with a search for lower electronic states, 2 runs (84 to 100 atoms): 28 to 49 s each on 16 vCPUs (AMD EPYC).", "searches for saddles and their ends with a learned potential, and not DFT (100 atoms): 11 s on one shared H100.", "rev-vdW-DF2 force constants of an adsorbate by finite differences in our DFT code, 3 runs (100 atoms): 480 to 594 s each on 16 vCPUs (AMD EPYC)."]}